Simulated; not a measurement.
{"formula": "K2NaCeCl6", "space_group": "P2_1/c", "property": "orbital make-up of the electronic states", "method": {"name": "r²SCAN+U (U = 1 eV on Ce), with Löwdin's projections of the states", "program": "dft", "known_error": "We haven't tested it with a U on an f shell, and without a U another choice of orbitals often changes a share by 10 to 60% of itself, and typically moves a centre by 0.1 eV, or by 0.3 for an early metal's d and 0.7 for a metal's p."}, "notes": ["The DFT code projects the states on free atoms' orbitals, made orthogonal by Löwdin's method, and our own script averages over energy, so counts and shares are approximate.", "A shell's centre is the mean energy of the middle 80% of its filled states, over all its element's atoms, and its marks are the means around their 10% and 90% points. Its count includes its share of the bonds, so a formally empty shell has one too.", "Energies are from the valence-band top, and states are counted down to −12 eV, or −17 for K 3p, Ce 5d and Cl 3p. A shell may have gaps between its marks, so its centre is a mean and needn't be a level. Weight in a distant band can pull a mark far out, and the centre too.", "The U lowers the filled states of the shell that it acts on and raises the empty ones, so these figures depend on its size.", "The shares of the highest filled and the lowest empty state are means over any states that are degenerate with them. Those within 0.3 eV can differ, since a flatter band nearby can outweigh that state.", "The rest of the states lies in shells that aren't named, such as most elements' outer s, or in no orbital, as between the atoms. Most metals' empty p shells aren't projected on, so their neighbours' counts and shares take in part of that weight.", "The d shell of Ce is wide enough to take in part of the neighbours' states, so its weight in the filled states can be too high.", "These states are calculated without spin–orbit coupling, which would split Ce 4f.", "The remaining notes are on the crystal's structure and ground state.", "In our tests on UO₂, CeO₂ and CeF₃, the gap in r²SCAN+U was about 1 to 3 eV too narrow (against the measured gaps in Chen and Kaltsoyannis, J. Phys. Chem. C 126, 11426, 2022; Lukens et al., Chemical Science, 2023; and Itoh et al., Journal of Luminescence, 2009).", "r²SCAN+U can choose the wrong magnetic order, or give one to a crystal that really has none."], "caution": "The crystal's structure or ground state is in some doubt; see the notes after the results.", "values": {"filled_shells": {"K 3p": {"electrons_per_atom": 6.0, "centre_eV": -13.22, "lower_mark_eV": -13.3, "upper_mark_eV": -13.2}, "Ce 5d": {"electrons_per_atom": 1.6, "centre_eV": null, "lower_mark_eV": null, "upper_mark_eV": -3.0}, "Ce 4f": {"electrons_per_atom": 1.2, "centre_eV": -0.24, "lower_mark_eV": -2.6, "upper_mark_eV": 0.0}, "Cl 3p": {"electrons_per_atom": 5.6, "centre_eV": -2.97, "lower_mark_eV": -3.8, "upper_mark_eV": -2.4}}, "shares_within_0.3_eV_of_the_valence_band_top_percent": {"Ce 4f": 100}, "shares_within_0.3_eV_of_the_conduction_band_bottom_percent": {"Ce 4f": 96, "Cl 3p": 3, "the rest": 1}, "shares_of_the_highest_filled_state_percent": {"Ce 4f": 100}, "shares_of_the_lowest_empty_state_percent": {"Ce 4f": 96, "Cl 3p": 2, "the rest": 1}, "other_spins_edge_below_the_valence_band_top_eV": 2.29, "other_spins_edge_above_the_conduction_band_bottom_eV": 0.84, "top_and_bottom_have_opposite_spins": false}, "structure": {"cell": {"a": 7.302, "b": 7.727, "c": 12.677, "beta": 123.94}, "sites": [["K", "4e", 0.2188, 0.0753, 0.7459], ["Na", "2a", 0, 0, 0], ["Ce", "2d", 0.5, 0, 0.5], ["Cl", "4e", 0.1391, 0.1949, 0.4444], ["Cl", "4e", 0.2497, 0.7022, 0.4401], ["Cl", "4e", 0.3641, 0.038, 0.2499]], "relaxed_in": "r²SCAN+U (U = 1 eV on Ce)", "starting_structure": "a calculated one from the Alexandria database"}, "ground_state": {"method": "r²SCAN+U", "program": "dft", "energy_above_hull_meV_per_atom": 27, "magnetic_order": "ferromagnetic", "kind_of_order_is_decided_in_this_method": false}, "notes_on_the_results": {"notes": ["Part of Ce 5d lies far down, among the s bands, which pull its lower mark down to −15.2 eV, and can pull its centre too, which comes out at −5.12 eV, so neither is given as a value.", "The highest energy at which K 3p holds most of the states is −13.14 eV, and the next band begins 8.95 eV above that.", "The remaining notes are on the crystal's structure and ground state.", "The magnetic order is undecided, since the lowest states are too close to rank with confidence. The spins lie 7.3 Å or more apart and hardly couple, so they would be paramagnetic at all but the lowest temperatures.", "The electrons with a U may settle in several states, and this is the lowest that a search found in this cell."]}, "run_times": {"this_property": ["r²SCAN+U single point with density of states (20 atoms, 48 k-points, 336-point k-mesh for the density of states, spin-polarised): 3.6 min on 16 vCPUs (Intel Xeon)."]}}